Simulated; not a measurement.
{"formula": "Ba2Ca(BO3)2", "space_group": "C2/m", "property": "point defect", "of": {"defect": "Ba vacancy"}, "method": {"name": "HSE06 supercell at one k-point, with the atoms held where r²SCAN left them after a search in PBEsol, and corrected for its size", "program": "VASP 6.6.1, with our DFT code for the band gap and the permittivities, and pydefect 0.10.1 for the correction", "known_error": "This sort of defect wasn't checked systematically, but donors' levels deeper than 0.1 eV were 0.3 eV from measured ones on average, and anion vacancies' 0.5 eV; it binds localised holes less deeply than our study in r²SCAN, by up to 2 eV in the widest gaps."}, "notes": ["Charges from +2 to −2 were calculated, in a supercell of 66 atoms whose images lie 9.7 Å apart. There, at one mean-value k-point, away from Γ, VASP relaxed 35 defect structures with PBEsol, and then, with r²SCAN, the best at each charge that the defect held. A relaxation stops, often at its first step in the second functional, once it is predicted to gain under 4 meV more in the first or 8 meV in the second, and that gain is counted. One that runs out of steps may have up to 50 meV left. The size correction (after Kumagai and Oba) uses a static permittivity of 10.9 to 13.0 by axis.", "At a charge of 0 or above, the vacancy's holes can bond the anions around it in many ways. So further starting structures brought those anions together, or moved one towards the empty site. The most promising new structures, if any, were also relaxed in r²SCAN, and count where it finds them clearly lower. A still lower one isn't ruled out.", "Only the nearest neighbours are listed, so longer bonds may be left out.", "The remaining notes are on the crystal's structure and ground state.", "The gap in r²SCAN is typically 20 to 30% too narrow, by our tests."], "caution": "Some of these results are doubtful; see the notes after them.", "values": {"host_band_gap_eV": 5.9, "stable_charges": [0, -1, -2], "further_charges_may_be_stable": true, "transition_levels": [{"charges": "0/-1", "above_valence_band_eV": 0.53, "below_conduction_band_eV": 5.36}, {"charges": "-1/-2", "above_valence_band_eV": 0.94, "below_conduction_band_eV": 4.96}]}, "structure": {"cell": {"a": 9.674, "b": 5.446, "c": 6.64, "beta": 119.52}, "sites": [["Ba", "4i", 0.2115, 0, 0.6843], ["Ca", "2a", 0, 0, 0], ["B", "4i", 0.4371, 0, 0.2449], ["O", "4i", 0.2771, 0, 0.1763], ["O", "8j", 0.0176, 0.2805, 0.2733]], "relaxed_in": "r²SCAN", "starting_structure": "a measured one from the Crystallography Open Database"}, "ground_state": {"method": "r²SCAN", "program": "our DFT code", "energy_above_hull_meV_per_atom": 0, "magnetic_order": "none"}, "notes_on_the_results": {"notes": ["VASP then ran HSE06 on two of the defect's structures and on the perfect cell, with the atoms held. Those are the states that were stable in r²SCAN or might become so. The valence-band top is the perfect cell's highest level, moved by r²SCAN's step from its k-point to the true top, and the gap of 5.9 eV is HSE06's by our DFT code.", "A hybrid can put a charge's structures and spins in another order than r²SCAN does, and tends to favour bonds between anions. So any other one that r²SCAN had relaxed was to be repeated too, if by r²SCAN's differences of energy it would come within 0.2 eV of being stable in HSE06, within 0.5 eV at a charge that HSE06 hadn't yet run, or within 0.8 eV where it has more such bonds than r²SCAN's choice. That added one run, at a charge of 0. By that, the charge of 0 comes out stable too. One further state at a charge of +1 was left out, since r²SCAN holds its carriers only loosely. It may be stable all the same.", "As the Fermi level rises through the gap, the defect's charge goes from 0 to −1, then −2. (0/−1) lies 0.53 eV above the valence-band top and 5.36 eV below the conduction-band bottom. (−1/−2) lies 0.94 eV above the valence-band top and 4.96 eV below the conduction-band bottom. No positive state was found to be stable in the gap.", "Counting from the valence-band top, the study from r²SCAN's energies, in the same gap, has (0/−1) not settled; (−1/−2) at 1.68 eV. That study's energy at a charge of −1 isn't plain r²SCAN's, whose self-interaction tends to spread a carrier. The trapped hole's energy is taken from its orbital, as calculated in the same structure without that carrier.", "At a charge of −2, its 9 nearest O (at first 2.77 to 3.01 Å away) move by up to 0.4 Å outwards, and its 4 nearest B (at first 3.19 to 3.26 Å away) move about 0.05 Å outwards. At a charge of −1, with one unpaired electron and 61% of the atoms' spin on one O, its 9 nearest O (at first 2.77 to 3.01 Å away) move by up to 0.4 Å outwards, and its 4 nearest B (at first 3.19 to 3.26 Å away) move about 0.05 Å outwards. At a charge of 0, one O atom nearby moves 1.1 Å towards the site, and then has 1 B at 1.49 Å and 1 O at 1.51 Å, while 2 other O atoms move 0.6 to 1.0 Å.", "At a charge of 0, HSE06 leaves a force of 0.9 eV/Å, net of any in the perfect cell, on an atom, so that state might gain up to some tenths of an eV by relaxing. With self-interaction taken out, the study in r²SCAN traps a hole 1.68 eV from the valence-band top, at a charge of −1. Methods can differ by half an eV or more on such a carrier, even on one structure.", "HSE06 often makes so wide a gap too narrow, by a few tenths of an eV or, in the widest, by over 2 eV, so levels may lie further from one edge or both than is given, and one just inside the true gap may be missed."]}, "run_times": {"this_property": ["Our DFT code, r²SCAN single point (11 atoms, 60 k-points): 13 s on 4 vCPUs (AMD EPYC).", "Our DFT code, HSE06 single point (11 atoms, 36 k-points): 19 s on 16 vCPUs (AMD EPYC).", "Our DFT code, r²SCAN single point with band energies (11 atoms, 135 k-points, bands at 4 k-points): 17 s on 4 vCPUs (AMD EPYC).", "Our DFT code, r²SCAN DFPT Γ-point phonons, permittivity and Born charges with their ground state (11 atoms, 60 k-points, further k-points of its own for the field's response): 18 s on 16 vCPUs (AMD EPYC).", "pydefect, finite-size charge corrections, 33 runs: 2 to 7 s each on 4 vCPUs, summing to 1.8 min.", "Its runs, timed or not, include those on the perfect crystal, and the semilocal search for the defect's structures."]}}